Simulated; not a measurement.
{"formula": "CuScO2", "space_group": "R-3m", "property": "core-level binding energy in X-ray photoemission", "of": {"line": "Cu 2p3/2"}, "method": {"name": "HSE06 without the valence electrons' spin–orbit coupling, with a core electron taken out of one atom in a supercell of 64 atoms, and the valence electrons relaxed (ΔSCF)", "program": "dft", "known_error": "In our tests without moments, this calculation in HSE06 put 15 measured lines of elements past Ti too low by 0.4 to 2.8 eV, so only differences between one element's crystals should be set against measurements."}, "notes": ["The hole leaves the supercell charged. The DFT code adds 0.40 eV for its periodic images, with the electrons' permittivity of 4.9 to 5.8 that it gives in r²SCAN.", "Counted from the valence band's top, an energy tells as much of that top as of the atom's charge, and a spectrum that is counted from the Fermi level would lie higher.", "The energies are the calculation's own, with no measured line to set their scale. In the supercell, the DFT code's search for a lower state of the electrons was off. Satellites, vibrations and surfaces are left out.", "The remaining notes are on the crystal's structure and ground state.", "r²SCAN binds monovalent Cu in oxides too weakly against divalent Cu and the metal, by about 0.1 eV for each Cu atom in our test against measurement. So it makes Cu₂O unstable against CuO and Cu, though the real one is stable.", "r²SCAN puts Cu's and Ag's filled d levels too high, so such a compound's gap is typically 0.8 to 1.5 eV too narrow, and can close."], "values": {"binding_energy_from_the_valence_band_top_eV": 929.34, "counted_from": "the valence band's top"}, "structure": {"cell": {"a": 3.216, "c": 17.031}, "sites": [["Cu", "3a", 0, 0, 0], ["Sc", "3b", 0, 0, 0.5], ["O", "6c", 0, 0, 0.107]], "relaxed_in": "r²SCAN", "starting_structure": "a measured one from the Crystallography Open Database"}, "ground_state": {"method": "r²SCAN", "program": "dft", "energy_above_hull_meV_per_atom": 12, "magnetic_order": "none"}, "notes_on_the_results": {"notes": ["The same calculation in plain r²SCAN gives 935.27 eV. Part of that difference is the core's own, and alike in all of the element's crystals."]}, "run_times": {"this_property": ["HSE06 single point (4 atoms, 144 k-points): 7 s on 16 vCPUs (AMD EPYC).", "r²SCAN DFPT permittivity and Born charges with their ground state (4 atoms, 432 k-points, 576-point k-mesh for the field's response in a reduced basis): 54 s on 4 vCPUs (AMD EPYC).", "pydefect, image-charge correction: 2 s on 4 vCPUs (AMD EPYC).", "HSE06 ΔSCF core-level binding energy from a ground state and a spin-polarised core-hole run (64 atoms, 9 k-points): 15 min on 16 vCPUs (AMD EPYC).", "r²SCAN single point (4 atoms, 144 k-points): 1 s on 4 vCPUs (AMD EPYC).", "r²SCAN ΔSCF core-level binding energy from a ground state and a spin-polarised core-hole run (64 atoms, 9 k-points): 25 s on 16 vCPUs (AMD EPYC).", "Together these used 4.1 vCPU-hours."]}}